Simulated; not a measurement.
{"title": "Hydrogen abstraction by a radical, on α-cristobalite SiO₂(101) with 4.9 single silanols per nm²: first SiH₂(NEt₂)₂ binds at O–H and loses NEt₂ as HNEt₂; and in this step the radical H takes a hydrogen from the grafted group's NEt₂", "sort": "hydrogen abstraction by a radical", "process": "Steps of this sort occur in a plasma's half-cycle of atomic layer deposition. These molecules and this surface are one of many combinations that were calculated for comparison, and need not be a working process.", "equation": "O–SiH₂(NEt₂)* + H → O–SiH₂(NEtCHMe)* + H₂", "notation": "A star marks what is bound to the surface. The atoms before a grafted atom count the surface's hydrogens that its ligands have taken, and it may be bonded to more. NEt₂ is diethylamido.", "surface": "α-cristobalite SiO₂(101) with 4.9 single silanols per nm², carrying the product of O–H* + SiH₂(NEt₂)₂ → O–SiH₂(NEt₂)* + HNEt₂. Its Si atom is bonded to one O of the face's own", "molecules": ["SiH₂(NEt₂)₂, bis(diethylamino)silane (BDEAS)", "H, hydrogen atom"], "series": [{"series": "on several surfaces: first SiH₂(NEt₂)₂ binds at X–H and loses NEt₂ as HNEt₂; and in this step the radical H takes a hydrogen from the grafted group's NEt₂", "what_changes": "the surface", "here": "α-cristobalite SiO₂(101) with 4.9 single silanols per nm²"}, {"series": "on α-cristobalite SiO₂(101) with 4.9 single silanols per nm²: first SiH₂L₂ binds at O–H and loses L as HL; and in this step the radical H takes a hydrogen from the grafted group's L", "what_changes": "the ligand L", "here": "NEt₂"}, {"series": "on α-cristobalite SiO₂(101) with 4.9 single silanols per nm²: first SiH₂(NEt₂)₂ binds at O–H and loses NEt₂ as HNEt₂; and in this step the radical R takes a hydrogen from the grafted group's NEt₂", "what_changes": "the radical R", "here": "H"}], "method": {"slab": "The slab was cut from the bulk crystal, with two sheets of tetrahedra. Its lowest layers are held at the bulk's places, and their cut bonds are capped with H. Its top was annealed with the learned potential PET-MAD-S 1.6, and r²SCAN+rVV10 then chose among several forms. The cell has r²SCAN+rVV10's own lattice constants. For this record DFT relaxed all but the 40 held atoms of the slab's 129 (Si₃₃C₄H₂₇NO₆₄), in a periodic cell of 12.86 by 12.86 Å at 99° (1.63 nm²) that is 25 Å high. Any DFT that went into making the slab beforehand, as for its lattice constants, was done in our DFT code, another plane-wave PAW code.", "dft": "Plane-wave PAW DFT in VASP 6.6.1, with a cutoff of 500 eV, the Γ point alone, Gaussian smearing of 0.01 eV and a dipole correction. Each gas is one molecule in a box, at the same cutoff. The PAW datasets are VASP's C_GW_new, H_GW, N_GW_new, O_GW_new and Si, whose projectors are applied in real space on slabs. Structures were converged on r²SCAN+rVV10's own forces, to 0.03 eV/Å unless a doubt says otherwise, by our optimiser, in which a learned potential only chooses the next point. Each energy is then a single point from a fresh start, with its total moment held at a whole number. Where a closed shell on a slab had orbitals that polarise easily, or a narrow gap, a start with opposed moments was tried too, and a triplet if that won, if the gap was narrow or, in r²SCAN+rVV10, if one atom had filled and empty levels close together. A molecule with a small gap was tried at other total moments. Other methods began from r²SCAN+rVV10's moments, and on a slab kept an open shell's total. The lowest state is given, and that search can miss a lower one. The values in HSE06-D3(BJ), rev-vdW-DF2 and RPBE are such single points on r²SCAN+rVV10's structures, and not those methods' own minima or saddles. RPBE has no dispersion term, so can put a state that dispersion binds, as it does a large adsorbed molecule, far too high. Short launches in RPBE start each run, seed its spins, and print the charges of r²SCAN+rVV10's orbitals, which they then hold still. Their energies and forces, of which VASP can warn, aren't used.", "search": "The radical was set down by rule at the 2 most open sites, and the path was sought in DFT from there, with no wider search. Each saddle has a negative curvature in DFT, and was followed down on both sides. Another path, or another reaction altogether, may exist.", "clusters": "A value “on a cluster” is the slab's in HSE06-D3(BJ), plus the named method's less HSE06-D3(BJ)'s on C2H8N, which is cut from each structure around the reacting atoms, with H on its 2 cut bonds. A gas is its own cluster. Those runs are PySCF's, all-electron and scalar-relativistic (X2C), with density fitting and no counterpoise correction. The functionals are in x2c-TZVPPall with added diffuse functions, and the VV10 and rVV10 terms are evaluated on densities that were converged without them. CCSD(T) is on restricted Hartree–Fock orbitals in x2c-TZVPPall, with a frozen core, and without the empty natural orbitals that MP2 and HSE06 hardly fill. MP2 adds those orbitals and the step to x2c-QZVPPall with diffuse functions, without extrapolating. Whatever the cluster leaves out, such as most of a molecule's binding by dispersion, stays the hybrid's. As a test of the cut, the change from r²SCAN+rVV10 to HSE06-D3(BJ) in the reaction energy differs by 0.01 eV between cluster and slab, or 1% of that value. In six other cases, ωB97M-V's values on a cluster lay a mean 0.07 eV (6%) from its values on the whole slab in our DFT code, mostly binding more, and 0.19 eV (25%) for one adsorption.", "zero_point_terms": "They are harmonic, from the vibrations of 9 atoms at and around the reacting bonds, with all the others held. Each is for r²SCAN+rVV10's own states, and needn't suit a method whose value is between others. DFT's are from central differences of 0.03 Å, which soften the turning of an X–H, so that a free H₂'s or HF's reads up to about 200i cm⁻¹. "}, "known_errors": ["This sort of step hasn't been checked against measurements. Where 17 of our saddles' energies from the gas were set against experiments, mostly for small molecules on silicon and metals, r²SCAN+rVV10 was off by 0.38 eV on average (70% of their mean size), and too low in 16. On the same structures the error was 0.30 eV (55%) in rev-vdW-DF2, 0.28 eV (51%) in RPBE. These checks, and any counts of repeated searches, are from calculations in our DFT code, another code. On our DFT code's structures for 81 cases, VASP's barriers and energies differed from that code's by a mean 0.016 eV in r²SCAN+rVV10 (1.4% of their mean size), by 0.009 eV or less in HSE06-D3(BJ) and RPBE (under 1%), and by 0.031 eV in rev-vdW-DF2 (3%). In the 38 quickest of 64 cases that were repeated whole, r²SCAN+rVV10's values differed by a median 0.013 eV (1%). But three of those searches ended with another path or site, and had values up to fourfold, or 1.5 eV, apart.", "In our DFT code, a finer k-mesh moved barriers and reaction energies by under 0.01 eV on average (under 1%), and by 0.17 eV at most.", "Energies are electronic ones, extrapolated to no smearing, with no zero-point, thermal or entropy terms and no spin–orbit coupling. They hold for this slab and coverage, and the slab's size wasn't varied for this case."], "reacting_bonds": {"site_and_mechanism": "from a CH₂ bonded to one C and one N", "bonds_to_form": ["H130–H123"], "bonds_to_break": ["C116–H123"]}, "outcome": "One saddle was found on the path.", "values": [{"quantity": "barrier", "definition": "The energy of the saddle less that of the path's start. That minimum lies above the reactants apart in CCSD(T) on a cluster, HSE06-D3(BJ) and ωB97M-V on a cluster, so there the rise from the gas is larger.", "eV": {"r²SCAN+rVV10": 0.02, "CCSD(T) on a cluster": 0.16, "HSE06-D3(BJ)": 0.06, "rev-vdW-DF2": -0.03, "RPBE": -0.01, "ωB97M-V on a cluster": 0.12}, "agreement": "The slab's 3 methods with dispersion lie on both sides of zero, and span 0.09 eV.", "zero_point_term_to_add_eV": {"r²SCAN+rVV10": -0.08}}, {"quantity": "saddle's energy from the gas", "definition": "The energy of the saddle less that of the reactants apart. It's negative where the saddle lies below the gas's level.", "eV": {"r²SCAN+rVV10": -0.05, "CCSD(T) on a cluster": 0.31, "HSE06-D3(BJ)": 0.11, "rev-vdW-DF2": -0.11, "RPBE": 0.08, "ωB97M-V on a cluster": 0.27}, "agreement": "The slab's 3 methods with dispersion disagree on the sign, and span 0.22 eV. RPBE, without dispersion, has the opposite sign to r²SCAN+rVV10. CCSD(T) on a cluster has the opposite sign to r²SCAN+rVV10. ωB97M-V on a cluster has the opposite sign to r²SCAN+rVV10.", "zero_point_term_to_add_eV": {"r²SCAN+rVV10": -0.06}}, {"quantity": "reverse barrier", "definition": "The energy of the saddle less that of the path's end.", "eV": {"r²SCAN+rVV10": 0.54, "CCSD(T) on a cluster": 0.72, "HSE06-D3(BJ)": 0.54, "rev-vdW-DF2": 0.53, "RPBE": 0.66, "ωB97M-V on a cluster": 0.7}, "agreement": "The slab's 3 methods with dispersion span 0.01 eV, or 2% of r²SCAN+rVV10's value.", "zero_point_term_to_add_eV": {"r²SCAN+rVV10": 0.01}}, {"quantity": "largest rise", "definition": "Each method's own largest rise from one state to a later one, between the reactants and the products, among the states that it calculated. In r²SCAN+rVV10 it's from the path's end to the products apart.", "eV": {"r²SCAN+rVV10": 0.04, "CCSD(T) on a cluster": 0.31, "HSE06-D3(BJ)": 0.11, "rev-vdW-DF2": 0.05, "RPBE": 0.1, "ωB97M-V on a cluster": 0.27}, "agreement": "The slab's 3 methods with dispersion span 0.07 eV.", "zero_point_term_to_add_eV": {"r²SCAN+rVV10": -0.04}}, {"quantity": "adsorption energy", "definition": "The energy of the path's start less that of the reactants apart. It's negative where the gas binds, before it reacts. That state is only where the aimed path led, and no other place was searched.", "eV": {"r²SCAN+rVV10": -0.07, "CCSD(T) on a cluster": 0.14, "HSE06-D3(BJ)": 0.05, "rev-vdW-DF2": -0.08, "RPBE": 0.1, "ωB97M-V on a cluster": 0.15}, "agreement": "The slab's 3 methods with dispersion disagree on the sign, and span 0.13 eV. RPBE, without dispersion, has the opposite sign to r²SCAN+rVV10. CCSD(T) on a cluster has the opposite sign to r²SCAN+rVV10. ωB97M-V on a cluster has the opposite sign to r²SCAN+rVV10.", "zero_point_term_to_add_eV": {"r²SCAN+rVV10": 0.01}}, {"quantity": "reaction energy", "definition": "The energy of the products apart less that of the reactants apart. It's negative where the step releases energy. The surface after was relaxed from this path's end, and may not be in its lowest form.", "eV": {"r²SCAN+rVV10": -0.55, "CCSD(T) on a cluster": -0.37, "HSE06-D3(BJ)": -0.37, "rev-vdW-DF2": -0.58, "RPBE": -0.57, "ωB97M-V on a cluster": -0.38}, "agreement": "The slab's 3 methods with dispersion agree on the sign, and span 0.21 eV, or 38% of r²SCAN+rVV10's value. RPBE, without dispersion, has the same sign as r²SCAN+rVV10.", "zero_point_term_to_add_eV": {"r²SCAN+rVV10": -0.11}}, {"quantity": "reaction energy before anything leaves", "definition": "The energy of the path's end less that of the reactants apart.", "eV": {"r²SCAN+rVV10": -0.59, "CCSD(T) on a cluster": -0.41, "HSE06-D3(BJ)": -0.43, "rev-vdW-DF2": -0.64, "RPBE": -0.57, "ωB97M-V on a cluster": -0.43}, "agreement": "The slab's 3 methods with dispersion agree on the sign, and span 0.21 eV, or 36% of r²SCAN+rVV10's value. RPBE, without dispersion, has the same sign as r²SCAN+rVV10.", "zero_point_term_to_add_eV": {"r²SCAN+rVV10": -0.07}}, {"quantity": "desorption energy of what leaves", "definition": "The energy of the products apart less that of the path's end. It includes the surface's relaxation afterwards, and no barrier to it was searched for.", "eV": {"r²SCAN+rVV10": 0.04, "CCSD(T) on a cluster": 0.04, "HSE06-D3(BJ)": 0.06, "rev-vdW-DF2": 0.05, "RPBE": 0.01, "ωB97M-V on a cluster": 0.05}, "agreement": "The slab's 3 methods with dispersion agree on the sign, and span 0.02 eV.", "zero_point_term_to_add_eV": {"r²SCAN+rVV10": -0.04}}], "rate_constants": {"about": "log₁₀ of rates in s⁻¹ over one saddle at one site, by harmonic transition-state theory. Each takes its method's energies, and r²SCAN+rVV10's quantum vibrations of the atoms that the zero-point terms cover, with those under 50 cm⁻¹ raised to that. The spread is that of the methods with dispersion. It isn't the whole error, since tunnelling, other paths, anharmonic motion and the other atoms' entropy are left out. None is given where a barrier is too low for the theory, or from a molecule that the method binds by under 3kT. They haven't been checked against measurements, and aren't rates of growth or etching.", "tables": [{"of": "From the gas over the saddle. It's for a free site and an ideal gas at 1 Torr, and holds while adsorbed molecules mostly desorb again. None is given where they would mostly fill the site.", "rates": [{"celsius": 100, "log10_per_second": {"r²SCAN+rVV10": null, "CCSD(T) on a cluster": 2.1, "HSE06-D3(BJ)": 4.8, "rev-vdW-DF2": null, "RPBE": 5.2, "ωB97M-V on a cluster": 2.6}}, {"celsius": 200, "log10_per_second": {"r²SCAN+rVV10": null, "CCSD(T) on a cluster": 2.8, "HSE06-D3(BJ)": 4.9, "rev-vdW-DF2": null, "RPBE": 5.2, "ωB97M-V on a cluster": 3.2}}, {"celsius": 300, "log10_per_second": {"r²SCAN+rVV10": null, "CCSD(T) on a cluster": 3.2, "HSE06-D3(BJ)": 4.9, "rev-vdW-DF2": null, "RPBE": 5.2, "ωB97M-V on a cluster": 3.5}}, {"celsius": 400, "log10_per_second": {"r²SCAN+rVV10": null, "CCSD(T) on a cluster": 3.5, "HSE06-D3(BJ)": 5.0, "rev-vdW-DF2": null, "RPBE": 5.2, "ωB97M-V on a cluster": 3.8}}]}]}, "notes": ["A separate search over sites and conformers found no product of this equation alone that lies more than 0.05 eV below this path's.", "HSE06-D3(BJ)'s exact exchange is on VASP's coarser grid (PRECFOCK = Fast). "], "states": {"about": "All of these are r²SCAN+rVV10's, unless a key names another method. An atom's number is its place in the cell, and a bonded neighbour is any atom within about 1.3 times the sum of the covalent radii, which at a saddle can be a mere contact. Energies count from the surface before the step, with any arriving gas far away. An imaginary wavenumber is from DFT's curvature along a direction that the optimiser's model gave, so its size is roughly a lower limit. Stiff vibrations are the harmonic ones above 1300 cm⁻¹, of the atoms around the reacting bonds alone. An atom's moment is that within its Voronoi cell. A slab's gap and edges are those of the whole thin slab at its k-points, surface states and underside included, so they aren't the material's own. Where a molecule has no bound empty level, its LUMO is a state of its box. The dipole is the whole cell's, and is positive where its positive end is on top. Bader's charges are from VASP's smooth valence density, in basins that critic2 found, and in tests lay up to 0.23 e from those of our DFT code (about 6% of Si's, and 10% of H's). ", "in_order": [{"state": "the surface before the step", "is": "a minimum", "lengths_Å": {"C116–H123": 1.1}, "bonded_neighbours_Å": {"C116": "H124 1.09, H123 1.10, N117 1.49, C115 1.52", "H123": "C116 1.10"}, "bader_charges_e": {"C116": 0.36, "H123": -0.05}, "gap_eV": {"r²SCAN+rVV10": 5.18, "HSE06-D3(BJ)": 6.03}, "band_edges_from_the_vacuum_eV": {"r²SCAN+rVV10": {"highest_filled": -6.23, "lowest_empty": -1.05}, "HSE06-D3(BJ)": {"highest_filled": -6.9, "lowest_empty": -0.88}}, "dipole_e_Å": 0.39}, {"state": "the arriving gas", "is": "an atom of H", "bonded_neighbours_Å": {"H130": "none"}, "bader_charges_e": {"H130": 0.0}, "moments_muB": {"molecule": 1.0, "H130": 1.0}}, {"state": "the path's start", "is": "a minimum", "energy_eV": -0.07, "lengths_Å": {"H130–H123": 1.48, "C116–H123": 1.13}, "bonded_neighbours_Å": {"C116": "H124 1.09, H123 1.13, N117 1.47, C115 1.52", "H123": "C116 1.13", "H130": "none"}, "bader_charges_e": {"C116": 0.34, "H123": 0.03, "H130": -0.04}, "moments_muB": {"cell": 1.0, "H130": 0.82}, "gap_eV": {"r²SCAN+rVV10": 2.96, "HSE06-D3(BJ)": 4.03}, "dipole_e_Å": 0.29}, {"state": "the saddle", "is": "a saddle", "energy_eV": -0.05, "lengths_Å": {"H130–H123": 1.09, "C116–H123": 1.23}, "angles_deg": {"C116–H123–H130": 177}, "imaginary_wavenumber_per_cm": 763, "bonded_neighbours_Å": {"C116": "H124 1.09, H123 1.23, N117 1.45, C115 1.51", "H123": "C116 1.23", "H130": "none"}, "bader_charges_e": {"C116": 0.31, "H123": 0.06, "H130": -0.1}, "moments_muB": {"cell": 1.0, "H130": 0.6, "C116": 0.22}, "gap_eV": {"r²SCAN+rVV10": 2.31, "HSE06-D3(BJ)": 3.09}, "dipole_e_Å": 0.15}, {"state": "the path's end", "is": "a minimum", "energy_eV": -0.59, "lengths_Å": {"H130–H123": 0.75, "C116–H123": 2.73}, "bonded_neighbours_Å": {"C116": "H124 1.08, N117 1.42, C115 1.48", "H123": "H130 0.75", "H130": "H123 0.75"}, "bader_charges_e": {"C116": 0.38, "H123": -0.01, "H130": 0.0}, "moments_muB": {"cell": 1.0, "C116": 0.63}, "gap_eV": {"r²SCAN+rVV10": 2.32, "HSE06-D3(BJ)": 3.04}, "dipole_e_Å": 0.26}, {"state": "the surface after the step", "is": "a minimum", "stiff_vibrations_per_cm": [1384, 1433, 1454, 1475, 2934, 3011, 3111, 3173], "bonded_neighbours_Å": {"C116": "H124 1.08, N117 1.42, C115 1.48"}, "bader_charges_e": {"C116": 0.33}, "moments_muB": {"cell": 1.0, "C116": 0.66}, "gap_eV": {"r²SCAN+rVV10": 2.38, "HSE06-D3(BJ)": 3.1}, "band_edges_from_the_vacuum_eV": {"r²SCAN+rVV10": {"highest_filled": -3.83, "lowest_empty": -1.45}, "HSE06-D3(BJ)": {"highest_filled": -4.32, "lowest_empty": -1.22}}, "dipole_e_Å": 0.28}, {"state": "the leaving gas", "is": "a molecule of H₂", "lengths_Å": {"H130–H123": 0.74}, "stiff_vibrations_per_cm": [4376], "bonded_neighbours_Å": {"H123": "H130 0.74", "H130": "H123 0.74"}, "bader_charges_e": {"H123": 0.03, "H130": -0.03}, "homo_lumo_gap_eV": {"r²SCAN+rVV10": 10.86, "HSE06-D3(BJ)": 11.46}}]}, "structures": {"about": "Positions in Å of the reacting groups and the atoms that hold them, with the vacuum along +z. The slab is periodic in its plane, so two bonded atoms may be printed a cell apart. The minima and saddles are r²SCAN+rVV10's.", "the path's start": "C115 1.68 8.74 15.90; C116 2.95 9.56 15.94; N117 2.75 11.02 15.89; H123 3.52 9.27 16.88; H124 3.61 9.28 15.11; H130 4.22 8.79 18.09", "the saddle": "C115 1.65 8.68 15.87; C116 2.93 9.49 15.88; N117 2.77 10.93 15.89; H123 3.55 9.12 16.88; H124 3.61 9.20 15.08; H130 4.07 8.75 17.77", "the path's end": "C115 1.58 8.68 15.91; C116 2.83 9.46 15.78; N117 2.83 10.87 15.93; H123 3.85 8.03 17.87; H124 3.66 9.07 15.21; H130 3.96 7.64 18.49"}, "run_times": ["search for the lowest product with the learned potential PET-MAD and D3(BJ), 2 runs (130 to 145 atoms): 860 to 1,107 s each on 16 vCPUs (AMD EPYC).", "first guesses at the step's saddles with the learned potential PET-MAD and D3(BJ) (145 atoms): 713 s on 16 vCPUs (AMD EPYC).", "relaxations with a learned potential, and not DFT (129 atoms): 60 s on one shared H100.", "checks of the proposed structures with the learned potential PET-MAD and D3(BJ) (145 atoms): 115 s on 8 vCPUs (AMD EPYC).", "single points of a molecule or a capped cluster in HSE06-D3(BJ), ωB97M-V, r²SCAN+rVV10, in a triple-zeta basis, in PySCF, 7 runs (1 to 11 atoms): 4 to 153 s each on 8 vCPUs (AMD EPYC, Intel Xeon).", "CCSD(T) of a molecule or a capped cluster in a triple-zeta basis, with MP2 in a quadruple-zeta one, in PySCF, 7 runs (1 to 11 atoms): 3 to 132 s each on 8 vCPUs (AMD EPYC, Intel Xeon)."]}